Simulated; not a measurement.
{"formula": "Ca2Rh3Cu", "space_group": "R-3m", "property": "magnetic moments under pressure", "method": {"name": "r²SCAN, from cells of slightly less and more volume with the shape and atoms relaxed, at 0 K", "program": "dft", "known_error": "In our tests of r²SCAN on three strongly magnetic metals, the net moment's fall with pressure was within 12% of the measured one in two of them, but three times too small in YFe₂, and in 29 crystals whose d ln m/d ln V was 1 or more, another meta-GGA found no magnetic order in half, and typically differed by a factor of two in the rest."}, "caution": "The crystal's structure or ground state is in some doubt; see the notes after the results.", "values": {"log_moment_slope_with_log_volume": 3.34, "hydrostatic_bulk_modulus_GPa": 116}, "structure": {"cell": {"a": 5.326, "c": 12.676}, "sites": [["Ca", "6c", 0, 0, 0.3762], ["Rh", "9d", 0.5, 0, 0.5], ["Cu", "3a", 0, 0, 0]], "relaxed_in": "r²SCAN", "starting_structure": "a calculated one from the Alexandria database"}, "ground_state": {"method": "r²SCAN", "program": "dft", "energy_above_hull_meV_per_atom": 0, "magnetic_order": "antiferromagnetic", "kind_of_order_is_decided_in_this_method": false}, "notes_on_the_results": {"notes": ["With 2% less and more volume (steps of 0.02 in ln V), and the shape and atoms relaxed, in the same magnetic order, the pressure changes by +2.43 and −2.21 GPa, which is a bulk modulus of 116 GPa. Each 1% of volume changes a by 0.27% and c by 0.45%.", "The integral of the spin density's size, which is 0.21 μB per atom, changes by −6.73% when squeezed and by +6.62% when stretched, so d ln m/d ln V is 3.34.", "The remaining notes are on the crystal's structure and ground state.", "The magnetic order is undecided, since the lowest states are too close to rank with confidence. DFT often gives a metal weak moments that the real one lacks, so this one's may not be real.", "The ground state leaves out spin–orbit coupling, which is strong on Rh, and can change or remove the moments, and with them the order and any gap."]}, "run_times": {"this_property": ["r²SCAN relaxation in a fixed cell, 5 runs (12 atoms, 500 k-points, spin-polarised): from 13 s (2 steps) to 92 s (3 steps) on 16 vCPUs, summing to 5.1 min."]}}